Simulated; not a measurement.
{"series": "ZrO2 with 2 X on cation sites and 1 anion vacancy, in a cell of 32 formula units, with the dopants in quasi-random arrangement 2, stress-free", "what_changes": "the element X", "about": "These values are gathered from the members' own records, and the series may have further members that aren't given here. A pair of members is compared in the methods that have both. The methods disagree on it if two put it in opposite orders, each by more than any stated margin, and it's otherwise too close to tell if one is within that margin. Signs are counted likewise. A percentage is null where the mean size is within the margin. Agreement between methods doesn't show that they're right.", "quantities": [{"quantity": "the monoclinic (P2₁/c) phase's energy over the polar phase's, in meV per formula unit", "methods_and_checks": ["DFT, from structures that the learned potential PET-MAD proposed. Each semilocal functional has its own relaxations, and any other method is a single point on those of r²SCAN+rVV10. The nearest checks against measurements follow, for r²SCAN+rVV10. The tetragonal phase's energy over the monoclinic's at 0 K, against the heats of that change in hot HfO2 and ZrO2: 28% too high on 2 values (mark 30%); the change is 98% off. This missed our marks. Whether the dopants with which one lab found a high remanent polarisation (Y, La, Sr, Ba, Nd, Sm and Er) favour polar over monoclinic HfO2, at 6.25%, more than those with a low one (Al, Ga, In, Mg, Co and Ni): 42 of 42 pairs go the right way. This met our marks. The order within either group wasn't tested. Which way HfO2's phases move with more Y, Sr, Ba, Mg or Ce, against experiment: 5 of 6 go the right way. This met our marks. The wrong one is Mg's."], "members": [{"member": "Al", "r²SCAN+rVV10": -32.2, "r²SCAN": -45.1, "PBEsol": -49.2, "LDA": -38.4, "HSE06": -56.0}, {"member": "Y", "r²SCAN+rVV10": -27.4, "r²SCAN": -43.8, "PBEsol": -46.1, "LDA": -31.3, "HSE06": -57.5}, {"member": "La", "note": "The polar phase isn't kept in LDA. Its own record lists a doubt. The cell that is listed as the polar phase is strongly distorted, and lies 26% of the way to the tetragonal phase.", "r²SCAN": -24.0, "PBEsol": -27.3, "HSE06": -32.3}]}, {"quantity": "the tetragonal (P4₂/nmc) phase's energy over the polar phase's, in meV per formula unit", "methods_and_checks": ["DFT, from structures that the learned potential PET-MAD proposed. Each semilocal functional has its own relaxations, and any other method is a single point on those of r²SCAN+rVV10. The nearest checks against measurements follow, for r²SCAN+rVV10. The tetragonal phase's energy over the monoclinic's at 0 K, against the heats of that change in hot HfO2 and ZrO2: 28% too high on 2 values (mark 30%); the change is 98% off. This missed our marks. Whether the dopants with which one lab found a high remanent polarisation (Y, La, Sr, Ba, Nd, Sm and Er) favour polar over monoclinic HfO2, at 6.25%, more than those with a low one (Al, Ga, In, Mg, Co and Ni): 42 of 42 pairs go the right way. This met our marks. The order within either group wasn't tested. Which way HfO2's phases move with more Y, Sr, Ba, Mg or Ce, against experiment: 5 of 6 go the right way. This met our marks. The wrong one is Mg's."], "members": [{"member": "Al", "note": "Its own record lists a doubt. Of the Hf and Zr that could have eight bonds in the tetragonal cell, fewer keep them in r²SCAN (50%), PBEsol (50%) and LDA (61%) than in r²SCAN+rVV10 (95%). So that cell has distorted there, and part of the difference between the functionals is one of structure.", "r²SCAN+rVV10": 0.6, "PBEsol": -7.9, "LDA": -15.1, "HSE06": 1.7}, {"member": "Y", "r²SCAN+rVV10": -6.2, "r²SCAN": 0.5, "PBEsol": -5.5, "LDA": -25.0, "HSE06": 1.5}, {"member": "La", "note": "The polar phase isn't kept in LDA. Its own record lists a doubt. The cell that is listed as the polar phase is strongly distorted, and lies 26% of the way to the tetragonal phase.", "r²SCAN": 3.9, "PBEsol": -3.2, "HSE06": 6.2}]}, {"quantity": "the polar phase's gap, in eV", "methods_and_checks": ["DFT, from structures that the learned potential PET-MAD proposed. Each semilocal functional has its own relaxations, and any other method is a single point on those of r²SCAN+rVV10. The gap counts a defect's level. The nearest checks against measurements follow. The HSE06 gap, against a film of Hf0.5Zr0.5O2: 6% too high on 1 value (mark 10%). This met our marks."], "members": [{"member": "Al", "r²SCAN+rVV10": 4.2, "r²SCAN": 4.26, "PBEsol": 3.71, "LDA": 3.68, "HSE06": 5.34}, {"member": "Y", "r²SCAN+rVV10": 4.07, "r²SCAN": 4.1, "PBEsol": 3.61, "LDA": 3.61, "HSE06": 5.18}, {"member": "La", "note": "The polar phase isn't kept in LDA. Its own record lists a doubt. The cell that is listed as the polar phase is strongly distorted, and lies 26% of the way to the tetragonal phase.", "r²SCAN+rVV10": 4.28, "r²SCAN": 4.31, "PBEsol": 3.78, "HSE06": 5.42}], "agreement": {"margin": 0.03, "all methods": {"on_each_member's_sign": {"agree": 3, "disagree": 0}, "on_each_pair's_order": {"agree": 3, "disagree": 0}}, "r²SCAN against r²SCAN+rVV10": {"on_each_member's_sign": {"agree": 3, "disagree": 0}, "on_each_pair's_order": {"agree": 3, "disagree": 0}, "mean_difference": 0.04, "mean_absolute_difference_as_percent_of_the_mean_size": 1.0, "mean_absolute_difference_in_changes_between_members_as_percent_of_their_mean_size": 14.3}, "PBEsol against r²SCAN+rVV10": {"on_each_member's_sign": {"agree": 3, "disagree": 0}, "on_each_pair's_order": {"agree": 3, "disagree": 0}, "mean_difference": -0.483, "mean_absolute_difference_as_percent_of_the_mean_size": 11.6, "mean_absolute_difference_in_changes_between_members_as_percent_of_their_mean_size": 19.0}, "HSE06 against r²SCAN+rVV10": {"on_each_member's_sign": {"agree": 3, "disagree": 0}, "on_each_pair's_order": {"agree": 3, "disagree": 0}, "mean_difference": 1.13, "mean_absolute_difference_as_percent_of_the_mean_size": 27.0, "mean_absolute_difference_in_changes_between_members_as_percent_of_their_mean_size": 14.3}, "LDA against r²SCAN+rVV10": {"on_each_member's_sign": {"agree": 2, "disagree": 0}, "on_each_pair's_order": {"agree": 1, "disagree": 0}, "mean_difference": -0.49, "mean_absolute_difference_as_percent_of_the_mean_size": 11.9, "mean_absolute_difference_in_changes_between_members_as_percent_of_their_mean_size": 46.2}}}, {"quantity": "the barrier to uniform reversal by the tetragonal structure, in meV per formula unit", "methods_and_checks": ["DFT, from structures that the learned potential PET-MAD proposed. Each semilocal functional has its own relaxations, and any other method is a single point on those of r²SCAN+rVV10. A barrier is its top over the starting state, so it leaves out the larger climb from any lower structure on the way. Barriers have no measured values. The nearest checks against measurements follow, for r²SCAN+rVV10. The steepest slope of a uniform reversal's energy against its polarisation, on the route where it's least, against the coercive fields along c of (111) HfO2 films with Ce, Y or Zr: 7.7 times as large on 5 values (mark 50%). This missed our marks. Films switch by nuclei and moving walls."], "members": [{"member": "Al", "note": "Its own record lists a doubt. In r²SCAN the band by the tetragonal structure settled on another way than in r²SCAN+rVV10, so its top (22.7 meV per formula unit) isn't counted as this route's barrier. In PBEsol the band by the tetragonal structure doubles back, so its top (22.5 meV per formula unit) isn't counted as this route's barrier. In LDA the band by the tetragonal structure doubles back, so its top (19.3 meV per formula unit) isn't counted as this route's barrier.", "HSE06": 23.6}, {"member": "Y", "r²SCAN+rVV10": 19.6, "r²SCAN": 20.2, "PBEsol": 19.2, "LDA": 15.1, "HSE06": 20.0}, {"member": "La", "note": "The polar phase isn't kept in LDA. Its own record lists a doubt. The cell that is listed as the polar phase is strongly distorted, and lies 26% of the way to the tetragonal phase. The free path reaches the same state as the route by the tetragonal structure over a lower top whose rows are also in step, so that band's barrier may be only an upper bound. The rest of the free path needn't be uniform, though.", "PBEsol": 15.5, "HSE06": 16.5}]}, {"quantity": "the barrier to uniform reversal across the cation planes, in meV per formula unit", "methods_and_checks": ["DFT, from structures that the learned potential PET-MAD proposed. Each semilocal functional has its own relaxations, and any other method is a single point on those of r²SCAN+rVV10. A barrier is its top over the starting state, so it leaves out the larger climb from any lower structure on the way. Barriers have no measured values. The nearest checks against measurements follow, for r²SCAN+rVV10. The steepest slope of a uniform reversal's energy against its polarisation, on the route where it's least, against the coercive fields along c of (111) HfO2 films with Ce, Y or Zr: 7.7 times as large on 5 values (mark 50%). This missed our marks. Films switch by nuclei and moving walls."], "members": [{"member": "Al", "r²SCAN+rVV10": 134.6, "r²SCAN": 153.3, "PBEsol": 136.6, "LDA": 126.4, "HSE06": 175.4}, {"member": "Y", "r²SCAN+rVV10": 140.4, "r²SCAN": 148.9, "PBEsol": 141.5, "LDA": 143.9, "HSE06": 165.5}, {"member": "La", "note": "The polar phase isn't kept in LDA. Its own record lists a doubt. The cell that is listed as the polar phase is strongly distorted, and lies 26% of the way to the tetragonal phase.", "r²SCAN": 168.1, "PBEsol": 157.7, "HSE06": 186.3}]}, {"quantity": "the barrier on the lowest free path found, in meV per formula unit", "methods_and_checks": ["DFT, from structures that the learned potential PET-MAD proposed. Each semilocal functional has its own relaxations, and any other method is a single point on those of r²SCAN+rVV10. A barrier is its top over the starting state, so it leaves out the larger climb from any lower structure on the way. On a free path the rows of atoms needn't reverse in step, so its barrier depends on the cell's size. The main method is r²SCAN+rVV10. The other methods have only the saddle that is highest in the main one. Barriers have no measured values. The nearest checks against measurements follow, for r²SCAN+rVV10. The steepest slope of a uniform reversal's energy against its polarisation, on the route where it's least, against the coercive fields along c of (111) HfO2 films with Ce, Y or Zr: 7.7 times as large on 5 values (mark 50%). This missed our marks. Films switch by nuclei and moving walls."], "members": [{"member": "Al", "r²SCAN+rVV10": 12.5, "r²SCAN": 12.4, "PBEsol": 12.9, "HSE06": 12.4}, {"member": "Y", "r²SCAN+rVV10": 17.6, "r²SCAN": 18.8, "PBEsol": 17.4, "LDA": 11.4, "HSE06": 19.0}, {"member": "La", "note": "The polar phase isn't kept in LDA. Its rows are in step at its top. Its own record lists a doubt. The cell that is listed as the polar phase is strongly distorted, and lies 26% of the way to the tetragonal phase.", "PBEsol": 9.4, "HSE06": 11.4}]}, {"quantity": "the polarisation that reverses by the tetragonal structure, in μC/cm²", "methods_and_checks": ["DFT, from structures that the learned potential PET-MAD proposed. Each semilocal functional has its own relaxations, and any other method is a single point on those of r²SCAN+rVV10. The nearest checks against measurements follow, for r²SCAN+rVV10. The polarisation by the tetragonal route, against spontaneous ones inferred from Y-doped HfO2 films: 12% off on 3 values (mark 20%). This met our marks. That polarisation, against √3 times the remanent one of (111) HfO2 films with Ce, Y or Zr: 2.1 times as large on 5 values (mark 20%); the changes are 46% off; 2 of 2 go the right way. This missed our marks. A remanent value counts only the part of a film that is polar and switches."], "members": [{"member": "Al", "r²SCAN+rVV10": 44.2, "r²SCAN": 41.3, "PBEsol": 45.2, "LDA": 48.0}, {"member": "Y", "r²SCAN+rVV10": 46.0, "r²SCAN": 44.5, "PBEsol": 46.9, "LDA": 47.8}, {"member": "La", "note": "The polar phase isn't kept in LDA. Its own record lists a doubt. The cell that is listed as the polar phase is strongly distorted, and lies 26% of the way to the tetragonal phase.", "r²SCAN": 42.6}]}, {"quantity": "the polarisation that reverses across the cation planes, in μC/cm²", "methods_and_checks": ["DFT, from structures that the learned potential PET-MAD proposed. Each semilocal functional has its own relaxations, and any other method is a single point on those of r²SCAN+rVV10. The nearest checks against measurements follow, for r²SCAN+rVV10. The polarisation by the tetragonal route, against spontaneous ones inferred from Y-doped HfO2 films: 12% off on 3 values (mark 20%). This met our marks. That polarisation, against √3 times the remanent one of (111) HfO2 films with Ce, Y or Zr: 2.1 times as large on 5 values (mark 20%); the changes are 46% off; 2 of 2 go the right way. This missed our marks. A remanent value counts only the part of a film that is polar and switches."], "members": [{"member": "Al", "r²SCAN+rVV10": 75.2, "r²SCAN": 77.0, "PBEsol": 74.8, "LDA": 74.4}, {"member": "Y", "r²SCAN+rVV10": 68.7, "r²SCAN": 69.7, "PBEsol": 68.5, "LDA": 69.1}, {"member": "La", "note": "The polar phase isn't kept in LDA. Its own record lists a doubt. The cell that is listed as the polar phase is strongly distorted, and lies 26% of the way to the tetragonal phase.", "r²SCAN": 71.7, "PBEsol": 71.2}]}]}